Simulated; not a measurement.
{"formula": "In", "space_group": "Im-3m", "property": "orbital make-up of the electronic states", "method": {"name": "r²SCAN, with Löwdin's projections of the states", "program": "our DFT code", "known_error": "In our tests on 61 crystals, our DFT code and VASP agreed within 0.05 eV on a centre and 1 point on a share nine times in ten, but another choice of orbitals often changes a share by 10 to 60% of itself, and typically moves a centre by 0.1 eV, or by 0.3 for an early metal's d and 0.7 for a metal's p."}, "notes": ["Our DFT code projects the states on free atoms' orbitals, made orthogonal by Löwdin's method, and our own script averages over energy, so counts and shares are approximate.", "A shell's centre is the mean energy of the middle 80% of its filled states, over all its element's atoms, and its marks are the means around their 10% and 90% points. Its count includes its share of the bonds, so a formally empty shell has one too.", "Energies are from the Fermi level, and states are counted down to −17 eV. A shell may have gaps between its marks, so its centre is a mean and needn't be a level. Weight in a distant band can pull a mark far out, and the centre too.", "Densities of states are of both spins, and are converged to about 5%, except beside narrow peaks and in dips. Those at the Fermi level are averaged over about 0.1 eV, so beside a steep edge they take in its tail.", "The rest of the states lies in shells that aren't named, such as most elements' outer s, or in no orbital, as between the atoms.", "These states are calculated without spin–orbit coupling, which would split In 5p."], "caution": "The crystal's structure or ground state is in some doubt; see the notes after the results.", "values": {"filled_shells": {"In 5s": {"electrons_per_atom": 1.3, "centre_eV": -4.45, "lower_mark_eV": -8.3, "upper_mark_eV": -1.1}, "In 5p": {"electrons_per_atom": 1.7, "centre_eV": -3.56, "lower_mark_eV": -7.8, "upper_mark_eV": -0.5}}, "states_at_the_fermi_level_per_eV_per_atom": 0.45, "mean_states_per_eV_per_atom_in_ranges_from_the_fermi_level": {"−1.5 to 0 eV": 0.46, "−0.3 to 0 eV": 0.44, "0 to 0.3 eV": 0.46, "0 to 1.5 eV": 0.49}, "shares_at_the_fermi_level_percent": {"In 5p": 69, "In 5s": 28, "the rest": 3}, "states_at_the_fermi_level_per_eV_per_atom_of_its_element": {"In 5s": 0.13, "In 5p": 0.31}}, "structure": {"cell": {"a": 3.763}, "sites": [["In", "2a", 0, 0, 0]], "relaxed_in": "r²SCAN", "starting_structure": "a calculated one from the Open Quantum Materials Database"}, "ground_state": {"method": "r²SCAN", "program": "our DFT code", "energy_above_hull_meV_per_atom": 24, "magnetic_order": "none"}, "notes_on_the_results": {"notes": ["Within 1.5 eV of the Fermi level the density of states, per eV and atom and averaged over about 0.1 eV, is highest (0.55) at +1.35 eV. Within 1.5 eV of the Fermi level it is lowest (0.42) at the lower end of that range.", "The remaining notes are on the crystal's structure and ground state.", "Another structure of this formula, a measured one (COD 2100456) in space group I4/mmm, lies 24 meV per atom below the crystal."]}, "run_times": {"this_property": ["Our DFT code, r²SCAN single point with density of states (1 atom, 13×13×13 k-mesh, 25×25×25 k-mesh for the density of states): 5 s on 4 vCPUs (AMD EPYC)."]}}